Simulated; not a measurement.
{"material": "amorphous C₅₇Si₄₃ at 2.122 g/cm³", "family": "covalent amorphous films", "design": {"base": "C", "second": "Si", "second_percent": 43, "third": null, "third_percent": 0, "fourth": null, "fourth_percent": 0, "packing": 80}, "method": "VASP, version 6.6.1. Learned potentials (NEP89, and with Si also a NEP fitted to PBEsol) cool six melts of 100 to 155 atoms at the design's density, with springs that keep H₂, N₂ and O₂ from forming, and with Si also keep O from bonding to C or H. Each melt is cooled at four rates, and PET-MAD anneals the lowest in energy of those with no crystallites or stacked layers, so a design can end amorphous only because it was cooled faster. r²SCAN+rVV10 (PAW, one k-point) relaxes each glass's atoms at 0 K, and gives its stresses under strains of 1.5%, in which the potential proposes how the ions follow. Directions in which it slides are pinned, which can raise a modulus and lower κ, and a cell over 1.6 times as stiff as the median is left out. On four cells, r²SCAN gives the spectrum of independent electrons, whose empty bands are raised by HSE06's shift, and a finite field gives ε∞ and the Born charges, for κ. Where those miss their sum rule by over 0.015 e an atom the field is run again, and one that stays over 0.1 is left out. The index is from that ε∞, with the spectrum's dispersion. A cell has no ε∞ where its r²SCAN gap at the field's one k-point is under 0.25 eV, or where ε∞ differs by over 1.4 times between axes, is over 20, or lies far above its own spectrum's sum. Each cell's numbers of atoms are rounded so that it has an even number of electrons. The random starts are fixed, so a design always gives the same cells, and designs a point or two apart often share some.", "check_against_measurements": {"summary": "Against measurements on deposited films, at their measured densities, this method's mean error, and its root-mean-square error in a change, were: Young's modulus 15% high and 31% (9 cases, and 4 with no value); index 31% high and 76% (10 cases, and 7 with no value); dielectric constant κ 4% low and 23% (13 cases, and 1 with no value). Over amorphous materials of all sorts, they were 1% high and 2% for 50 bond lengths, and 1% high and 13% for 53 coordination numbers. The index did no better than predicting no change. No formation energy or thermal conductivity was compared.", "properties": {"Young's modulus": {"bar": "missed, with an error in a change of 31%, against a bar of 22% and 143% for predicting no change", "least_change_taken_as_resolved": "37%"}, "dielectric constant κ": {"bar": "missed, with an error in a change of 23%, against a bar of 15% and 40% for predicting no change", "least_change_taken_as_resolved": "27%"}, "mean bond length": {"bar": "missed, with an error in a change of 2.7% among films, against a bar of 2% and 22% for predicting no change", "least_change_taken_as_resolved": "4%"}, "mean coordination number": {"bar": "missed, with an error in a change of 13% (15% among films), against a bar of 10% and 69% for predicting no change", "least_change_taken_as_resolved": "17%"}}, "failed": {"refractive index": "an error in a change of 76%, against a bar of 3.5% and 18% for predicting no change"}}, "no_result": "Too few cells gave a relaxed glass. At this density 6 of the 6 melts ended with a large hole, or with no network that runs through the cell in all three directions, and are left out.", "run_times": ["melt and quenches on learned NEPs in LAMMPS, and an anneal on PET-MAD-S 1.6, 6 runs (100 atoms): 3,314 to 5,483 s each on 4 vCPUs (AMD EPYC, Intel Xeon)."]}